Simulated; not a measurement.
{"formula": "BaFe12O19", "space_group": "P6_3/mmc", "property": "relaxed structure and ground state", "method": {"name": "LDA", "program": "dft", "in_general": "The crystal is relaxed with density functional theory in a plane-wave PAW code, using LDA, the local density approximation, with spin. DFT starts from a learned potential's guess (PET-MAD or PET-OMat) where that lies near the starting structure, and from the starting structure too where the guess goes far. A few collinear magnetic orders are tried wherever a moment survives, and the relaxation keeps the starting symmetry unless such an order lowers it. All this is at 0 K, for perfectly ordered crystals, without zero-point energy, spin–orbit coupling, a Hubbard U or long-range dispersion forces.", "caveats": ["The ground state's runs didn't search the filling of the open d or f shell, so a state of lower energy, perhaps with a gap, may have been missed.", "Its PAW files were made for PBE, and in tests two programs' LDA formation energies typically differed by 0.01 eV per atom, and by 0.02 in oxides."]}, "structure": {"cell": {"a": 5.49, "c": 21.926}, "sites": [["Ba", "2c", "1/3", "2/3", 0.25], ["Fe", "2a", 0, 0, 0], ["Fe", "2b", 0, 0, 0.25], ["Fe", "4f", "1/3", "2/3", 0.5228], ["Fe", "4f", "1/3", "2/3", 0.6922], ["Fe", "12k", 0.161, 0.322, 0.1108], ["O", "4e", 0, 0, 0.161], ["O", "4f", "1/3", "2/3", 0.0625], ["O", "6h", 0.8154, 0.6308, 0.25], ["O", "12k", 0.1505, 0.301, 0.5551], ["O", "12k", 0.4993, -0.0014, 0.1506]], "relaxed_in": "LDA", "starting_structure": "a measured one from the Crystallography Open Database", "before_relaxation": {"space_group": "P6_3/mmc", "cell": {"a": 5.865, "c": 23.099}, "sites": [["Ba", "2c", "1/3", "2/3", 0.25], ["Fe", "2a", 0, 0, 0], ["Fe", "2b", 0, 0, 0.25], ["Fe", "4f", "1/3", "2/3", 0.528], ["Fe", "4f", "1/3", "2/3", 0.6897], ["Fe", "12k", 0.1666, 0.3332, 0.1083], ["O", "4e", 0, 0, 0.1519], ["O", "4f", "1/3", "2/3", 0.0555], ["O", "6h", 0.812, 0.624, 0.25], ["O", "12k", 0.159, 0.318, 0.5523], ["O", "12k", 0.5, 0, 0.1493]]}}, "values": {"volume_Å3_per_atom": 8.94, "density_g_per_cm3": 6.45, "formation_energy_eV_per_atom": -1.645, "band_gap_eV": 0.0, "magnetic_order": "antiferromagnetic", "net_spin_moment_μB_per_formula_unit": 0.0, "largest_atomic_spin_moment_μB": 2.88}, "measured": ["Measured at an unlisted temperature: a = 5.865 Å and c = 23.099 Å (Collomb et al., Journal of Magnetism and Magnetic Materials, 1986; COD 1008328). The relaxed volume is 16.8% smaller. In the measured cell, the relaxed fractional coordinates put every atom within 0.21 Å of its measured place. One Fe atom's 5 nearest O in the measured crystal lie at a mean of 2.05 Å, and in the relaxed one the same atoms lie at a mean of 1.83 Å. Either the calculation or the measurement may be at fault, since published coordinates are often much less sure than the cell."], "notes_on_the_results": {"notes": ["Relaxed BaFe₁₂O₁₉: space group P6_3/mmc, 64 atoms in the primitive cell, 8.94 Å³ per atom, 6.45 g/cm³", "Neighbours: Ba has 12 O (6 at 2.69 and 6 at 2.75 Å) [BaO₁₂ anticuboctahedron]. Fe1, Fe4 and Fe5 have 6 O at 1.83 to 1.95 Å [FeO₆ octahedron, angles 80 to 97°]. Fe2 has 5 O (3 at 1.76 and 2 at 1.95 Å) [FeO₅ trigonal bipyramid]. Fe3 has 4 O (1 at 1.87 and 3 at 1.88 Å) [FeO₄ tetrahedron]. O1 and O4 have 4 Fe at 1.87 to 1.95 Å. O2 has 4 Fe (1 at 1.87 and 3 at 1.95 Å). O3 has 3 Fe (1 at 1.76 and 2 at 1.90 Å) and 2 Ba at 2.75 Å. O5 has 3 Fe at 1.83 Å and 1 Ba at 2.69 Å. The shortest Fe–Fe distance is 2.53 Å and Ba–Fe 3.17 Å.", "Formation energy: −1.645 eV per atom, from bcc Ba (space group Im-3m), hcp Fe (space group P6_3/mmc; LDA puts this form 160 meV per atom lower than bcc Fe) and O₂ molecules.", "Magnetism: undecided, since the lowest states are too close to rank with confidence. One has a net moment of 0.6 μB per formula unit, and the results here are for another, which is antiferromagnetic, with no net moment. Spins are parallel out to 2.84 Å, and opposed in all of the Fe4–Fe5 pairs at 3.27 Å and in all of the Fe3–Fe3 pairs at 3.32 Å. That leaves out the Fe atoms with smaller moments. The moments within atomic spheres, whose radii are about 0.4 of each atom's shortest bond and so grow with it, are Fe2 ±0.44, Fe3 ±2.88, Fe4 ±0.65, Fe5 ±0.93, O1 ±0.04, O2 ±0.07, O4 ±0.05, O5 ±0.03 μB.", "This is the lowest state found from 94 collinear starts. On the structure relaxed from parallel spins, rougher runs with fewer k-points give the states these energies in meV per magnetic atom, by the share of pairs that are opposed: none of Fe4–Fe4 at 2.56 Å, half of Fe1–Fe5 at 2.85 Å, half of Fe1–Fe3 at 3.25 Å, all of Fe3–Fe5 at 3.32 Å, none of Fe4–Fe5 at 3.33 Å, none of Fe3–Fe5 at 3.35 Å and all of Fe2–Fe4 at 3.45 Å (0.6 to 2.9 μB on Fe), −33; none of Fe4–Fe4 at 2.56 Å, 1/4 of Fe1–Fe5 at 2.85 Å, half of Fe1–Fe3 at 3.25 Å, 3/4 of Fe3–Fe5 at 3.32 Å, 1/4 of Fe4–Fe5 at 3.33 Å, 1/4 of Fe3–Fe5 at 3.35 Å and all of Fe2–Fe4 at 3.45 Å (0.6 to 2.9 μB on Fe), −31; none of Fe4–Fe4 at 2.56 Å, half of Fe1–Fe5 at 2.85 Å, half of Fe1–Fe3 at 3.25 Å, all of Fe3–Fe5 at 3.32 Å, 1/4 of Fe4–Fe5 at 3.33 Å, none of Fe3–Fe5 at 3.35 Å and all of Fe2–Fe4 at 3.45 Å (0.5 to 2.9 μB on Fe), −30; all of Fe4–Fe4 at 2.56 Å, none of Fe1–Fe5 at 2.85 Å, none of Fe1–Fe3 at 3.25 Å, none of Fe3–Fe5 at 3.32 Å, none of Fe4–Fe5 at 3.33 Å, none of Fe3–Fe5 at 3.35 Å and half of Fe2–Fe4 at 3.45 Å (0.8 to 3.0 μB on Fe), −8.0; parallel (1.0 to 3.0 μB on Fe), 0. The order that ends lowest has none of Fe4–Fe4 at 2.56 Å, all of Fe3–Fe5 at 3.32 Å, all of Fe4–Fe5 at 3.33 Å, none of Fe3–Fe5 at 3.35 Å and all of Fe2–Fe4 at 3.45 Å opposed. With each relaxed and with the full k-points, this state lies 15.2 meV per magnetic atom below the state whose large Fe spins are parallel. The order that is lowest in the list ends 1.5 meV per magnetic atom above this one. The list leaves out further states, from −30 up. The atoms that count as magnetic here are 5/6 of the Fe.", "Band gap (LDA): none, so it is a metal. The density of states at the Fermi level, averaged over about 0.1 eV, is 0.73 per eV per atom."]}, "run_times": {"this_calculation": ["The learned potential PET-OMat, first guess at the structure, which DFT may not use (64 atoms): 13 s on 4 vCPUs (Intel Xeon).", "LDA single point, 2 runs (64 atoms): 33 s (54 k-points, light settings) and 39 s (16 k-points, spin-polarised) on 4 vCPUs (AMD EPYC).", "LDA single point, 59 runs (spin-polarised): from 19 s (64 atoms, 54 k-points, light settings) to 11 min (64 atoms, 180 k-points) on 16 vCPUs, summing to 99 min.", "LDA relaxation, 10 runs (64 atoms): from 42 s (98 k-points, 6 steps) to 15 min (98 k-points, spin-polarised, 11 steps) on 16 vCPUs, summing to 59 min.", "LDA single point, 10 runs (64 atoms, 54 k-points, spin-polarised, light settings): 75 s to 39 min each on 16 vCPUs, summing to 78 min.", "LDA single point, 34 runs (64 atoms, 54 k-points, spin-polarised, light settings): 49 s to 12 min each on 32 vCPUs, summing to 3.3 h.", "LDA single point, with its SCF unconverged, 10 runs (64 atoms, 54 k-points, spin-polarised, light settings): 2.1 to 11 min each on 16 vCPUs, summing to 65 min.", "LDA relaxation, with its SCF unconverged, 4 runs (64 atoms, 98 k-points, spin-polarised): from 38 min to 3.6 h (4 steps) on 16 vCPUs, summing to 7.1 h.", "LDA relaxation, 4 runs (64 atoms, 98 k-points, spin-polarised): from 6.5 h (14 steps) to 14 h (17 steps) on 32 vCPUs (AMD EPYC), summing to 39 h.", "LDA relaxation (64 atoms, 98 k-points, spin-polarised, 14 steps): 43 min on 16 vCPUs (Intel Xeon).", "LDA single point with band energies (64 atoms, 200 k-points, bands at 106 k-points, spin-polarised): 6.4 min on 16 vCPUs (AMD EPYC).", "Together these used 1553 vCPU-hours."]}}